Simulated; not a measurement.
{"material": "amorphous Nb₀.₉Si₀.₁O₂.₄₅ on GaN", "family": "amorphous insulators on GaN and silicon carbide", "design": {"channel": "GaN", "host": "Nb", "guest": "Si", "share": 0.1, "nitrogen": 0}, "what": "one periodic stack of amorphous Nb₀.₉Si₀.₁O₂.₄₅ and GaN(0001), with two interfaces", "formula": "Ga120Nb28H18N120O85Si3", "method": "Quenched from the melt with the learned potential PET-MAD, and partly relaxed in r²SCAN with the channel's inner planes held. The barriers use this stack's line-up, HSE06 edges for the channel, and dielectric-dependent PBE0 edges for the vibrating glass. The channel is two mirrored halves, whose backs are capped with hydrogen and face each other across a gap.", "check_against_measurements": {"summary": "Barriers for holes were compared with 18 photoemission values from three groups, mostly of simple oxides on GaN. A change of insulator within one group's values was 0.63 eV off, against 1.03 eV for predicting no change, but among the metal oxides alone it was hardly better than predicting no change. Barriers for electrons failed the same check (1.6 eV off, no better than no change), and oxynitrides, the interface's own dipole and the other properties are unchecked.", "properties": {"barrier for holes": {"bar": "missed, with an error in a change of 0.63 eV, where 0.5 was allowed and predicting no change gives 1.03", "least_change_taken_as_resolved": "0.65 eV"}}, "failed": {"barrier for electrons": "an error in a change of 1.63 eV, against a bar of 0.50 and 1.60 for predicting no change"}}, "known_limit": "Against 12 measured cases on GaN and SiC, ten of this method's conduction edges were within about 0.8 eV, as often high as low. MgO's was about 3 eV too low, and that of an oxide of Al and Ti 1.5 eV too high. So a change in the barrier for electrons between insulators was no better than predicting none.", "caveats": ["By our own rule, a cell is partly crystallised if its cations' strongest Bragg peak is over half a perfect crystal's. Glassy ones have 0.15 to 0.4 of it, and some lie between.", "The hybrid's gaps of these glasses can miss those of real films by about 2 eV either way. Silica's is 9.9 eV against a measured 8.9 (Afanas'ev and Stesmans, 2000), and MgO's barriers on GaN are 2.3 eV for holes and 0.1 for electrons, against a measured 1.2 and 2.8 (Supardan and colleagues, 2019)."], "quench_ps": 13.8, "partly_crystallised": false, "strongest_bragg_peak_of_the_cations": 0.232, "barriers_ev": {"electrons": 0.871, "holes": 1.194}, "r2scan_gap_at_one_k_point_ev": 2.113, "largest_force_left_ev_angstrom": 0.229, "structure_from_learned_potential": {"lattice_angstrom": [[9.567, 5.524, 0.0], [-9.567, 5.524, 0.0], [0.0, 0.0, 49.12]], "sites_fractional": [["Ga", 0.999, 0.5005, 0.5679], ["Ga", 0.1629, 0.828, 0.5708], ["Ga", 0.996, 0.9952, 0.5707], ["Ga", 0.1685, 0.3319, 0.5693], ["Ga", 0.336, 0.6658, 0.5704], ["Ga", 0.3335, 0.1629, 0.572], ["Ga", 0.4991, 0.4979, 0.5722], ["Ga", 0.6654, 0.829, 0.5722], ["Ga", 0.5009, 0.0004, 0.5713], ["Ga", 0.6645, 0.3321, 0.5708], ["Ga", 0.8313, 0.664, 0.5707], ["Ga", 0.8296, 0.1624, 0.5682], ["N", 0.1696, 0.6648, 0.5575], ["N", 0.3306, 0.9951, 0.5587], ["N", 0.1658, 0.1619, 0.559], ["N", 0.3347, 0.4984, 0.5578], ["N", 0.5024, 0.835, 0.5586], ["N", 0.4964, 0.3311, 0.5583], ["N", 0.6646, 0.6632, 0.558], ["N", 0.8298, 0.9954, 0.5577], ["N", 0.665, 0.167, 0.5574], ["N", 0.8306, 0.498, 0.5574], ["N", 0.998, 0.8301, 0.5576], ["N", 0.9999, 0.3318, 0.557], ["Ga", 0.1678, 0.667, 0.5179], ["Ga", 0.333, 0.9994, 0.5187], ["Ga", 0.1669, 0.1655, 0.5186], ["Ga", 0.3343, 0.5001, 0.5182], ["Ga", 0.5011, 0.8341, 0.5186], ["Ga", 0.4993, 0.3334, 0.5186], ["Ga", 0.6662, 0.6661, 0.5185], ["Ga", 0.8325, 0.9985, 0.5181], ["Ga", 0.666, 0.1669, 0.5179], ["Ga", 0.8322, 0.4998, 0.5179], ["Ga", 0.9996, 0.8326, 0.5182], ["Ga", 0.0002, 0.3332, 0.5176], ["N", 0.0, 0.5, 0.5053], ["N", 0.1667, 0.8333, 0.5053], ["N", 0.0, 0.0, 0.5053], ["N", 0.1667, 0.3333, 0.5053], ["N", 0.3333, 0.6667, 0.5053], ["N", 0.3333, 0.1667, 0.5053], ["N", 0.5, 0.5, 0.5053], ["N", 0.6667, 0.8333, 0.5053], ["N", 0.5, 0.0, 0.5053], ["N", 0.6667, 0.3333, 0.5053], ["N", 0.8333, 0.6667, 0.5053], ["N", 0.8333, 0.1667, 0.5053], ["Ga", 0.0, 0.5, 0.4655], ["Ga", 0.1667, 0.8333, 0.4655], ["Ga", 0.0, 0.0, 0.4655], ["Ga", 0.1667, 0.3333, 0.4655], ["Ga", 0.3333, 0.6667, 0.4655], ["Ga", 0.3333, 0.1667, 0.4655], ["Ga", 0.5, 0.5, 0.4655], ["Ga", 0.6667, 0.8333, 0.4655], ["Ga", 0.5, 0.0, 0.4655], ["Ga", 0.6667, 0.3333, 0.4655], ["Ga", 0.8333, 0.6667, 0.4655], ["Ga", 0.8333, 0.1667, 0.4655], ["N", 0.1667, 0.6667, 0.4524], ["N", 0.3333, 1.0, 0.4524], ["N", 0.1667, 0.1667, 0.4524], ["N", 0.3333, 0.5, 0.4524], ["N", 0.5, 0.8333, 0.4524], ["N", 0.5, 0.3333, 0.4524], ["N", 0.6667, 0.6667, 0.4524], ["N", 0.8333, 1.0, 0.4524], ["N", 0.6667, 0.1667, 0.4524], ["N", 0.8333, 0.5, 0.4524], ["N", 0.0, 0.8333, 0.4524], ["N", 1.0, 0.3333, 0.4524], ["Ga", 0.1667, 0.6667, 0.4126], ["Ga", 0.3333, 1.0, 0.4126], ["Ga", 0.1667, 0.1667, 0.4126], ["Ga", 0.3333, 0.5, 0.4126], ["Ga", 0.5, 0.8333, 0.4126], ["Ga", 0.5, 0.3333, 0.4126], ["Ga", 0.6667, 0.6667, 0.4126], ["Ga", 0.8333, 1.0, 0.4126], ["Ga", 0.6667, 0.1667, 0.4126], ["Ga", 0.8333, 0.5, 0.4126], ["Ga", 0.0, 0.8333, 0.4126], ["Ga", 1.0, 0.3333, 0.4126], ["N", 0.0, 0.5, 0.3995], ["N", 0.1667, 0.8333, 0.3995], ["N", 0.0, 0.0, 0.3995], ["N", 0.1667, 0.3333, 0.3995], ["N", 0.3333, 0.6667, 0.3995], ["N", 0.3333, 0.1667, 0.3995], ["N", 0.5, 0.5, 0.3995], ["N", 0.6667, 0.8333, 0.3995], ["N", 0.5, 0.0, 0.3995], ["N", 0.6667, 0.3333, 0.3995], ["N", 0.8333, 0.6667, 0.3995], ["N", 0.8333, 0.1667, 0.3995], ["Ga", 0.0, 0.5, 0.3597], ["Ga", 0.1667, 0.8333, 0.3597], ["Ga", 0.0, 0.0, 0.3597], ["Ga", 0.1667, 0.3333, 0.3597], ["Ga", 0.3333, 0.6667, 0.3597], ["Ga", 0.3333, 0.1667, 0.3597], ["Ga", 0.5, 0.5, 0.3597], ["Ga", 0.6667, 0.8333, 0.3597], ["Ga", 0.5, 0.0, 0.3597], ["Ga", 0.6667, 0.3333, 0.3597], ["Ga", 0.8333, 0.6667, 0.3597], ["Ga", 0.8333, 0.1667, 0.3597], ["N", 0.1667, 0.6667, 0.3467], ["N", 0.3333, 1.0, 0.3467], ["N", 0.1667, 0.1667, 0.3467], ["N", 0.3333, 0.5, 0.3467], ["N", 0.5, 0.8333, 0.3467], ["N", 0.5, 0.3333, 0.3467], ["N", 0.6667, 0.6667, 0.3467], ["N", 0.8333, 1.0, 0.3467], ["N", 0.6667, 0.1667, 0.3467], ["N", 0.8333, 0.5, 0.3467], ["N", 0.0, 0.8333, 0.3467], ["N", 1.0, 0.3333, 0.3467], ["H", 0.3333, 1.0, 0.3259], ["H", 0.1667, 0.1667, 0.3259], ["H", 0.3333, 0.5, 0.3259], ["H", 0.5, 0.8333, 0.3259], ["H", 0.6667, 0.6667, 0.3259], ["H", 0.6667, 0.1667, 0.3259], ["H", 0.8333, 0.5, 0.3259], ["H", 0.0, 0.8333, 0.3259], ["H", 1.0, 0.3333, 0.3259], ["Ga", 0.9985, 0.5064, 0.9984], ["Ga", 0.1696, 0.8349, 0.0014], ["Ga", 0.0013, 0.0026, 0.9966], ["Ga", 0.1694, 0.3358, 0.0005], ["Ga", 0.3367, 0.6674, 0.001], ["Ga", 0.3393, 0.1691, 1.0], ["Ga", 0.5035, 0.5019, 0.0013], ["Ga", 0.6701, 0.8382, 0.9992], ["Ga", 0.5017, 0.0023, 0.0004], ["Ga", 0.6697, 0.3355, 0.0016], ["Ga", 0.8342, 0.6735, 0.0009], ["Ga", 0.8337, 0.1685, 0.0009], ["N", 0.1683, 0.6647, 0.0131], ["N", 0.3362, 0.0019, 0.0132], ["N", 0.1691, 0.167, 0.0117], ["N", 0.3351, 0.4996, 0.0133], ["N", 0.5018, 0.8353, 0.013], ["N", 0.5032, 0.3353, 0.0143], ["N", 0.6655, 0.6714, 0.0134], ["N", 0.838, 0.0033, 0.0127], ["N", 0.6684, 0.1683, 0.0137], ["N", 0.8345, 0.5057, 0.0132], ["N", 0.0046, 0.8406, 0.013], ["N", 0.0012, 0.3396, 0.0121], ["Ga", 0.1665, 0.6657, 0.0528], ["Ga", 0.334, 0.0004, 0.0529], ["Ga", 0.1664, 0.1656, 0.052], ["Ga", 0.3336, 0.4997, 0.053], ["Ga", 0.5008, 0.8337, 0.0527], ["Ga", 0.5003, 0.3334, 0.0533], ["Ga", 0.6665, 0.6677, 0.0529], ["Ga", 0.8345, 0.0, 0.0524], ["Ga", 0.6669, 0.1667, 0.0532], ["Ga", 0.834, 0.5011, 0.0529], ["Ga", 0.0008, 0.8353, 0.0526], ["Ga", 0.0002, 0.3348, 0.0524], ["N", 0.0, 0.5, 0.0659], ["N", 0.1667, 0.8333, 0.0659], ["N", 0.0, 0.0, 0.0659], ["N", 0.1667, 0.3333, 0.0659], ["N", 0.3333, 0.6667, 0.0659], ["N", 0.3333, 0.1667, 0.0659], ["N", 0.5, 0.5, 0.0659], ["N", 0.6667, 0.8333, 0.0659], ["N", 0.5, 0.0, 0.0659], ["N", 0.6667, 0.3333, 0.0659], ["N", 0.8333, 0.6667, 0.0659], ["N", 0.8333, 0.1667, 0.0659], ["Ga", 0.0, 0.5, 0.1057], ["Ga", 0.1667, 0.8333, 0.1057], ["Ga", 0.0, 0.0, 0.1057], ["Ga", 0.1667, 0.3333, 0.1057], ["Ga", 0.3333, 0.6667, 0.1057], ["Ga", 0.3333, 0.1667, 0.1057], ["Ga", 0.5, 0.5, 0.1057], ["Ga", 0.6667, 0.8333, 0.1057], ["Ga", 0.5, 0.0, 0.1057], ["Ga", 0.6667, 0.3333, 0.1057], ["Ga", 0.8333, 0.6667, 0.1057], ["Ga", 0.8333, 0.1667, 0.1057], ["N", 0.1667, 0.6667, 0.1188], ["N", 0.3333, 1.0, 0.1188], ["N", 0.1667, 0.1667, 0.1188], ["N", 0.3333, 0.5, 0.1188], ["N", 0.5, 0.8333, 0.1188], ["N", 0.5, 0.3333, 0.1188], ["N", 0.6667, 0.6667, 0.1188], ["N", 0.8333, 1.0, 0.1188], ["N", 0.6667, 0.1667, 0.1188], ["N", 0.8333, 0.5, 0.1188], ["N", 0.0, 0.8333, 0.1188], ["N", 1.0, 0.3333, 0.1188], ["Ga", 0.1667, 0.6667, 0.1586], ["Ga", 0.3333, 1.0, 0.1586], ["Ga", 0.1667, 0.1667, 0.1586], ["Ga", 0.3333, 0.5, 0.1586], ["Ga", 0.5, 0.8333, 0.1586], ["Ga", 0.5, 0.3333, 0.1586], ["Ga", 0.6667, 0.6667, 0.1586], ["Ga", 0.8333, 1.0, 0.1586], ["Ga", 0.6667, 0.1667, 0.1586], ["Ga", 0.8333, 0.5, 0.1586], ["Ga", 0.0, 0.8333, 0.1586], ["Ga", 1.0, 0.3333, 0.1586], ["N", 0.0, 0.5, 0.1717], ["N", 0.1667, 0.8333, 0.1717], ["N", 0.0, 0.0, 0.1717], ["N", 0.1667, 0.3333, 0.1717], ["N", 0.3333, 0.6667, 0.1717], ["N", 0.3333, 0.1667, 0.1717], ["N", 0.5, 0.5, 0.1717], ["N", 0.6667, 0.8333, 0.1717], ["N", 0.5, 0.0, 0.1717], ["N", 0.6667, 0.3333, 0.1717], ["N", 0.8333, 0.6667, 0.1717], ["N", 0.8333, 0.1667, 0.1717], ["Ga", 0.0, 0.5, 0.2115], ["Ga", 0.1667, 0.8333, 0.2115], ["Ga", 0.0, 0.0, 0.2115], ["Ga", 0.1667, 0.3333, 0.2115], ["Ga", 0.3333, 0.6667, 0.2115], ["Ga", 0.3333, 0.1667, 0.2115], ["Ga", 0.5, 0.5, 0.2115], ["Ga", 0.6667, 0.8333, 0.2115], ["Ga", 0.5, 0.0, 0.2115], ["Ga", 0.6667, 0.3333, 0.2115], ["Ga", 0.8333, 0.6667, 0.2115], ["Ga", 0.8333, 0.1667, 0.2115], ["N", 0.1667, 0.6667, 0.2245], ["N", 0.3333, 1.0, 0.2245], ["N", 0.1667, 0.1667, 0.2245], ["N", 0.3333, 0.5, 0.2245], ["N", 0.5, 0.8333, 0.2245], ["N", 0.5, 0.3333, 0.2245], ["N", 0.6667, 0.6667, 0.2245], ["N", 0.8333, 1.0, 0.2245], ["N", 0.6667, 0.1667, 0.2245], ["N", 0.8333, 0.5, 0.2245], ["N", 0.0, 0.8333, 0.2245], ["N", 1.0, 0.3333, 0.2245], ["H", 0.3333, 1.0, 0.2453], ["H", 0.1667, 0.1667, 0.2453], ["H", 0.3333, 0.5, 0.2453], ["H", 0.5, 0.8333, 0.2453], ["H", 0.6667, 0.6667, 0.2453], ["H", 0.6667, 0.1667, 0.2453], ["H", 0.8333, 0.5, 0.2453], ["H", 0.0, 0.8333, 0.2453], ["H", 1.0, 0.3333, 0.2453], ["O", 0.6869, 0.1713, 0.92], ["O", 0.9707, 0.3423, 0.9225], ["O", 0.373, 0.017, 0.6595], ["Si", 0.6702, 0.7742, 0.744], ["Nb", 0.1329, 0.3332, 0.8321], ["Si", 0.0794, 0.6891, 0.9452], ["O", 0.7621, 0.9384, 0.8639], ["O", 0.1328, 0.1538, 0.7013], ["Nb", 0.9955, 0.3309, 0.6203], ["O", 0.0805, 0.3558, 0.7483], ["O", 0.3056, 0.7992, 0.8039], ["O", 0.4401, 0.544, 0.9152], ["Nb", 0.1486, 0.0736, 0.7297], ["Nb", 0.0697, 0.5251, 0.8884], ["O", 0.7315, 0.0102, 0.8051], ["O", 0.7153, 0.1692, 0.8511], ["O", 0.9586, 0.9583, 0.6073], ["Nb", 0.134, 0.6408, 0.7947], ["O", 0.0288, 0.1554, 0.8514], ["O", 0.3619, 0.6524, 0.9638], ["O", 0.6766, 0.3374, 0.9638], ["O", 0.9947, 0.9345, 0.8942], ["O", 0.8105, 0.9317, 0.659], ["O", 0.0477, 0.7538, 0.7751], ["Nb", 0.9306, 0.7138, 0.7468], ["O", 0.5206, 0.3259, 0.6531], ["O", 0.5165, 0.4845, 0.9641], ["Nb", 0.0009, 0.2068, 0.9411], ["Nb", 0.4894, 0.1502, 0.6315], ["Nb", 0.6581, 0.477, 0.6359], ["O", 0.6408, 0.3321, 0.6082], ["O", 0.9777, 0.3079, 0.6568], ["O", 0.7826, 0.3226, 0.7142], ["O", 0.1086, 0.218, 0.9063], ["O", 0.6614, 0.4027, 0.9175], ["O", 0.7362, 0.7509, 0.9154], ["Nb", 0.8886, 0.8262, 0.9336], ["Nb", 0.8344, 0.8296, 0.6317], ["Nb", 0.2954, 0.3701, 0.8965], ["O", 0.9672, 0.7887, 0.6508], ["O", 0.5135, 0.7291, 0.7525], ["O", 0.8416, 0.0481, 0.9171], ["Nb", 0.3642, 0.6564, 0.927], ["O", 0.3384, 0.4778, 0.762], ["Nb", 0.5098, 0.3436, 0.9435], ["O", 0.9838, 0.487, 0.6062], ["O", 0.2504, 0.9751, 0.8439], ["O", 0.2613, 0.309, 0.8083], ["O", 0.9509, 0.4806, 0.7757], ["O", 0.8252, 0.497, 0.6502], ["O", 0.5328, 0.8039, 0.658], ["O", 0.1764, 0.8148, 0.9651], ["O", 0.9741, 0.5358, 0.9607], ["O", 0.5043, 0.5056, 0.6103], ["O", 0.6554, 0.6409, 0.6497], ["O", 0.0426, 0.4401, 0.7003], ["O", 0.2342, 0.6504, 0.7578], ["Nb", 0.6678, 0.9073, 0.6851], ["O", 0.5325, 0.9565, 0.7018], ["O", 0.6696, 0.1958, 0.6585], ["O", 0.8026, 0.0988, 0.6942], ["O", 0.3874, 0.2829, 0.9118], ["O", 0.5301, 0.0095, 0.9632], ["O", 0.9899, 0.0228, 0.958], ["O", 0.5209, 0.0365, 0.6083], ["Nb", 0.6594, 0.0001, 0.8421], ["O", 0.1542, 0.3381, 0.6069], ["O", 0.9949, 0.7353, 0.9251], ["Nb", 0.473, 0.6407, 0.6339], ["O", 0.0733, 0.6779, 0.8264], ["O", 0.2989, 0.0275, 0.7182], ["O", 0.7398, 0.6802, 0.7521], ["O", 0.1797, 0.6997, 0.8733], ["Nb", 0.8574, 0.0955, 0.7761], ["O", 0.0106, 0.2281, 0.7993], ["O", 0.4664, 0.8922, 0.849], ["O", 0.1519, 0.3237, 0.9626], ["O", 0.1809, 0.6576, 0.9256], ["O", 0.2214, 0.4977, 0.9025], ["Nb", 0.1977, 0.298, 0.7725], ["O", 0.8463, 0.1767, 0.6057], ["O", 0.8333, 0.7242, 0.966], ["O", 0.1197, 0.614, 0.653], ["O", 0.4997, 0.8409, 0.9171], ["O", 0.6829, 0.8804, 0.9622], ["O", 0.1246, 0.7785, 0.6067], ["O", 0.6676, 0.7989, 0.6095], ["O", 0.8088, 0.2087, 0.7581], ["Nb", 0.7935, 0.3556, 0.9304], ["O", 0.836, 0.1754, 0.9627], ["O", 0.9423, 0.5793, 0.7279], ["O", 0.2882, 0.2195, 0.7532], ["O", 0.2927, 0.3794, 0.8595], ["O", 0.032, 0.1023, 0.7588], ["Nb", 0.2656, 0.8292, 0.842], ["O", 0.2391, 0.7566, 0.6944], ["Si", 0.3494, 0.6146, 0.7477], ["Nb", 0.8175, 0.2644, 0.6819], ["Nb", 0.2086, 0.57, 0.6854], ["O", 0.3734, 0.6681, 0.6073], ["O", 0.3872, 0.1867, 0.9636], ["Nb", 0.6442, 0.9907, 0.9389], ["O", 0.1638, 0.4929, 0.8106], ["O", 0.768, 0.9314, 0.7541], ["O", 0.8945, 0.4874, 0.8996], ["O", 0.8236, 0.6488, 0.6087], ["O", 0.3307, 0.5909, 0.7141], ["O", 0.672, 0.7847, 0.7099], ["O", 0.3547, 0.152, 0.6093], ["Nb", 0.9344, 0.046, 0.8827], ["Nb", 0.3628, 0.9455, 0.6944], ["O", 0.0078, 0.8738, 0.7255], ["Nb", 0.9435, 0.4018, 0.7429], ["Nb", 0.0058, 0.66, 0.6337], ["O", 0.0511, 0.4081, 0.8596], ["O", 0.3184, 0.5348, 0.6579]]}, "structure_after_r2scan": {"lattice_angstrom": [[9.567, 5.524, 0.0], [-9.567, 5.524, 0.0], [0.0, 0.0, 49.12]], "sites_fractional": [["Ga", 0.9983, 0.4998, 0.5683], ["Ga", 0.1627, 0.8276, 0.5712], ["Ga", 0.9958, 0.9944, 0.571], ["Ga", 0.1688, 0.332, 0.5694], ["Ga", 0.3359, 0.6657, 0.5706], ["Ga", 0.3336, 0.1624, 0.5725], ["Ga", 0.4986, 0.4973, 0.5723], ["Ga", 0.665, 0.8283, 0.5723], ["Ga", 0.5008, 0.9999, 0.5716], ["Ga", 0.6639, 0.3317, 0.5709], ["Ga", 0.8308, 0.6636, 0.5707], ["Ga", 0.8299, 0.162, 0.5691], ["N", 0.169, 0.6642, 0.5577], ["N", 0.3306, 0.9946, 0.5589], ["N", 0.1658, 0.1616, 0.5593], ["N", 0.3348, 0.4986, 0.5578], ["N", 0.5022, 0.8346, 0.5586], ["N", 0.496, 0.3306, 0.5583], ["N", 0.6643, 0.6629, 0.5581], ["N", 0.8299, 0.9953, 0.558], ["N", 0.6657, 0.1669, 0.5578], ["N", 0.8303, 0.4976, 0.5575], ["N", 0.9978, 0.8297, 0.5577], ["N", 0.9996, 0.3313, 0.5573], ["Ga", 0.1678, 0.667, 0.5181], ["Ga", 0.3331, 0.9994, 0.5189], ["Ga", 0.1669, 0.1655, 0.5188], ["Ga", 0.3344, 0.5002, 0.5182], ["Ga", 0.5011, 0.8342, 0.5187], ["Ga", 0.4991, 0.3333, 0.5187], ["Ga", 0.6662, 0.6661, 0.5186], ["Ga", 0.8325, 0.9986, 0.5183], ["Ga", 0.6662, 0.1669, 0.5182], ["Ga", 0.8322, 0.4998, 0.518], ["Ga", 0.9996, 0.8327, 0.5183], ["Ga", 0.0, 0.333, 0.5178], ["N", 0.0, 0.5, 0.5053], ["N", 0.1667, 0.8333, 0.5053], ["N", 0.0, 0.0, 0.5053], ["N", 0.1667, 0.3333, 0.5053], ["N", 0.3333, 0.6667, 0.5053], ["N", 0.3333, 0.1667, 0.5053], ["N", 0.5, 0.5, 0.5053], ["N", 0.6667, 0.8333, 0.5053], ["N", 0.5, 0.0, 0.5053], ["N", 0.6667, 0.3333, 0.5053], ["N", 0.8333, 0.6667, 0.5053], ["N", 0.8333, 0.1667, 0.5053], ["Ga", 0.0, 0.5, 0.4655], ["Ga", 0.1667, 0.8333, 0.4655], ["Ga", 0.0, 0.0, 0.4655], ["Ga", 0.1667, 0.3333, 0.4655], ["Ga", 0.3333, 0.6667, 0.4655], ["Ga", 0.3333, 0.1667, 0.4655], ["Ga", 0.5, 0.5, 0.4655], ["Ga", 0.6667, 0.8333, 0.4655], ["Ga", 0.5, 0.0, 0.4655], ["Ga", 0.6667, 0.3333, 0.4655], ["Ga", 0.8333, 0.6667, 0.4655], ["Ga", 0.8333, 0.1667, 0.4655], ["N", 0.1667, 0.6667, 0.4524], ["N", 0.3333, 1.0, 0.4524], ["N", 0.1667, 0.1667, 0.4524], ["N", 0.3333, 0.5, 0.4524], ["N", 0.5, 0.8333, 0.4524], ["N", 0.5, 0.3333, 0.4524], ["N", 0.6667, 0.6667, 0.4524], ["N", 0.8333, 1.0, 0.4524], ["N", 0.6667, 0.1667, 0.4524], ["N", 0.8333, 0.5, 0.4524], ["N", 0.0, 0.8333, 0.4524], ["N", 1.0, 0.3333, 0.4524], ["Ga", 0.1667, 0.6667, 0.4126], ["Ga", 0.3333, 1.0, 0.4126], ["Ga", 0.1667, 0.1667, 0.4126], ["Ga", 0.3333, 0.5, 0.4126], ["Ga", 0.5, 0.8333, 0.4126], ["Ga", 0.5, 0.3333, 0.4126], ["Ga", 0.6667, 0.6667, 0.4126], ["Ga", 0.8333, 1.0, 0.4126], ["Ga", 0.6667, 0.1667, 0.4126], ["Ga", 0.8333, 0.5, 0.4126], ["Ga", 0.0, 0.8333, 0.4126], ["Ga", 1.0, 0.3333, 0.4126], ["N", 0.0, 0.5, 0.3995], ["N", 0.1667, 0.8333, 0.3995], ["N", 0.0, 0.0, 0.3995], ["N", 0.1667, 0.3333, 0.3995], ["N", 0.3333, 0.6667, 0.3995], ["N", 0.3333, 0.1667, 0.3995], ["N", 0.5, 0.5, 0.3995], ["N", 0.6667, 0.8333, 0.3995], ["N", 0.5, 0.0, 0.3995], ["N", 0.6667, 0.3333, 0.3995], ["N", 0.8333, 0.6667, 0.3995], ["N", 0.8333, 0.1667, 0.3995], ["Ga", 0.0, 0.5, 0.3597], ["Ga", 0.1667, 0.8333, 0.3597], ["Ga", 0.0, 0.0, 0.3597], ["Ga", 0.1667, 0.3333, 0.3597], ["Ga", 0.3333, 0.6667, 0.3597], ["Ga", 0.3333, 0.1667, 0.3597], ["Ga", 0.5, 0.5, 0.3597], ["Ga", 0.6667, 0.8333, 0.3597], ["Ga", 0.5, 0.0, 0.3597], ["Ga", 0.6667, 0.3333, 0.3597], ["Ga", 0.8333, 0.6667, 0.3597], ["Ga", 0.8333, 0.1667, 0.3597], ["N", 0.1667, 0.6667, 0.3467], ["N", 0.3333, 1.0, 0.3467], ["N", 0.1667, 0.1667, 0.3467], ["N", 0.3333, 0.5, 0.3467], ["N", 0.5, 0.8333, 0.3467], ["N", 0.5, 0.3333, 0.3467], ["N", 0.6667, 0.6667, 0.3467], ["N", 0.8333, 1.0, 0.3467], ["N", 0.6667, 0.1667, 0.3467], ["N", 0.8333, 0.5, 0.3467], ["N", 0.0, 0.8333, 0.3467], ["N", 1.0, 0.3333, 0.3467], ["H", 0.3333, 1.0, 0.3259], ["H", 0.1667, 0.1667, 0.3259], ["H", 0.3333, 0.5, 0.3259], ["H", 0.5, 0.8333, 0.3259], ["H", 0.6667, 0.6667, 0.3259], ["H", 0.6667, 0.1667, 0.3259], ["H", 0.8333, 0.5, 0.3259], ["H", 0.0, 0.8333, 0.3259], ["H", 1.0, 0.3333, 0.3259], ["Ga", 0.9972, 0.5062, 0.999], ["Ga", 0.1691, 0.8348, 0.0009], ["Ga", 0.9995, 0.0012, 0.9965], ["Ga", 0.1667, 0.3347, 0.0007], ["Ga", 0.3346, 0.666, 0.0017], ["Ga", 0.3398, 0.1741, 0.9988], ["Ga", 0.5055, 0.5036, 0.0018], ["Ga", 0.6689, 0.8378, 0.0], ["Ga", 0.5006, 0.0021, 0.0004], ["Ga", 0.6676, 0.3366, 0.0004], ["Ga", 0.8338, 0.673, 0.0013], ["Ga", 0.832, 0.1677, 0.0009], ["N", 0.1673, 0.6651, 0.0134], ["N", 0.3357, 0.0049, 0.0123], ["N", 0.1676, 0.1665, 0.0115], ["N", 0.3342, 0.4982, 0.0134], ["N", 0.5002, 0.835, 0.0132], ["N", 0.5031, 0.3358, 0.0143], ["N", 0.6675, 0.6736, 0.0141], ["N", 0.8373, 0.0034, 0.0129], ["N", 0.6671, 0.169, 0.0133], ["N", 0.8329, 0.5048, 0.0133], ["N", 0.0053, 0.8411, 0.0131], ["N", 0.9991, 0.3387, 0.0123], ["Ga", 0.1662, 0.6659, 0.0529], ["Ga", 0.3338, 0.0012, 0.0524], ["Ga", 0.1663, 0.1654, 0.0518], ["Ga", 0.3334, 0.4993, 0.0531], ["Ga", 0.5006, 0.8339, 0.0529], ["Ga", 0.5003, 0.3331, 0.0532], ["Ga", 0.6669, 0.6679, 0.0532], ["Ga", 0.8346, 0.0002, 0.0525], ["Ga", 0.6667, 0.1671, 0.0529], ["Ga", 0.8332, 0.5006, 0.0528], ["Ga", 0.001, 0.8355, 0.0525], ["Ga", 0.9998, 0.3346, 0.0524], ["N", 0.0, 0.5, 0.0659], ["N", 0.1667, 0.8333, 0.0659], ["N", 0.0, 0.0, 0.0659], ["N", 0.1667, 0.3333, 0.0659], ["N", 0.3333, 0.6667, 0.0659], ["N", 0.3333, 0.1667, 0.0659], ["N", 0.5, 0.5, 0.0659], ["N", 0.6667, 0.8333, 0.0659], ["N", 0.5, 0.0, 0.0659], ["N", 0.6667, 0.3333, 0.0659], ["N", 0.8333, 0.6667, 0.0659], ["N", 0.8333, 0.1667, 0.0659], ["Ga", 0.0, 0.5, 0.1057], ["Ga", 0.1667, 0.8333, 0.1057], ["Ga", 0.0, 0.0, 0.1057], ["Ga", 0.1667, 0.3333, 0.1057], ["Ga", 0.3333, 0.6667, 0.1057], ["Ga", 0.3333, 0.1667, 0.1057], ["Ga", 0.5, 0.5, 0.1057], ["Ga", 0.6667, 0.8333, 0.1057], ["Ga", 0.5, 0.0, 0.1057], ["Ga", 0.6667, 0.3333, 0.1057], ["Ga", 0.8333, 0.6667, 0.1057], ["Ga", 0.8333, 0.1667, 0.1057], ["N", 0.1667, 0.6667, 0.1188], ["N", 0.3333, 1.0, 0.1188], ["N", 0.1667, 0.1667, 0.1188], ["N", 0.3333, 0.5, 0.1188], ["N", 0.5, 0.8333, 0.1188], ["N", 0.5, 0.3333, 0.1188], ["N", 0.6667, 0.6667, 0.1188], ["N", 0.8333, 1.0, 0.1188], ["N", 0.6667, 0.1667, 0.1188], ["N", 0.8333, 0.5, 0.1188], ["N", 0.0, 0.8333, 0.1188], ["N", 1.0, 0.3333, 0.1188], ["Ga", 0.1667, 0.6667, 0.1586], ["Ga", 0.3333, 1.0, 0.1586], ["Ga", 0.1667, 0.1667, 0.1586], ["Ga", 0.3333, 0.5, 0.1586], ["Ga", 0.5, 0.8333, 0.1586], ["Ga", 0.5, 0.3333, 0.1586], ["Ga", 0.6667, 0.6667, 0.1586], ["Ga", 0.8333, 1.0, 0.1586], ["Ga", 0.6667, 0.1667, 0.1586], ["Ga", 0.8333, 0.5, 0.1586], ["Ga", 0.0, 0.8333, 0.1586], ["Ga", 1.0, 0.3333, 0.1586], ["N", 0.0, 0.5, 0.1717], ["N", 0.1667, 0.8333, 0.1717], ["N", 0.0, 0.0, 0.1717], ["N", 0.1667, 0.3333, 0.1717], ["N", 0.3333, 0.6667, 0.1717], ["N", 0.3333, 0.1667, 0.1717], ["N", 0.5, 0.5, 0.1717], ["N", 0.6667, 0.8333, 0.1717], ["N", 0.5, 0.0, 0.1717], ["N", 0.6667, 0.3333, 0.1717], ["N", 0.8333, 0.6667, 0.1717], ["N", 0.8333, 0.1667, 0.1717], ["Ga", 0.0, 0.5, 0.2115], ["Ga", 0.1667, 0.8333, 0.2115], ["Ga", 0.0, 0.0, 0.2115], ["Ga", 0.1667, 0.3333, 0.2115], ["Ga", 0.3333, 0.6667, 0.2115], ["Ga", 0.3333, 0.1667, 0.2115], ["Ga", 0.5, 0.5, 0.2115], ["Ga", 0.6667, 0.8333, 0.2115], ["Ga", 0.5, 0.0, 0.2115], ["Ga", 0.6667, 0.3333, 0.2115], ["Ga", 0.8333, 0.6667, 0.2115], ["Ga", 0.8333, 0.1667, 0.2115], ["N", 0.1667, 0.6667, 0.2245], ["N", 0.3333, 1.0, 0.2245], ["N", 0.1667, 0.1667, 0.2245], ["N", 0.3333, 0.5, 0.2245], ["N", 0.5, 0.8333, 0.2245], ["N", 0.5, 0.3333, 0.2245], ["N", 0.6667, 0.6667, 0.2245], ["N", 0.8333, 1.0, 0.2245], ["N", 0.6667, 0.1667, 0.2245], ["N", 0.8333, 0.5, 0.2245], ["N", 0.0, 0.8333, 0.2245], ["N", 1.0, 0.3333, 0.2245], ["H", 0.3333, 1.0, 0.2453], ["H", 0.1667, 0.1667, 0.2453], ["H", 0.3333, 0.5, 0.2453], ["H", 0.5, 0.8333, 0.2453], ["H", 0.6667, 0.6667, 0.2453], ["H", 0.6667, 0.1667, 0.2453], ["H", 0.8333, 0.5, 0.2453], ["H", 0.0, 0.8333, 0.2453], ["H", 1.0, 0.3333, 0.2453], ["O", 0.6761, 0.1672, 0.9209], ["O", 0.9648, 0.3399, 0.9232], ["O", 0.374, 0.0122, 0.6594], ["Si", 0.6448, 0.7596, 0.7432], ["Nb", 0.1149, 0.3151, 0.8323], ["Si", 0.0805, 0.6826, 0.9453], ["O", 0.7398, 0.8769, 0.8612], ["O", 0.1134, 0.1351, 0.7019], ["Nb", 0.9988, 0.3327, 0.6208], ["O", 0.0529, 0.3276, 0.7485], ["O", 0.2841, 0.7787, 0.8031], ["O", 0.4146, 0.491, 0.9228], ["Nb", 0.1301, 0.0514, 0.7295], ["Nb", 0.0665, 0.5176, 0.8888], ["O", 0.7184, 0.0036, 0.8061], ["O", 0.7296, 0.1129, 0.8618], ["O", 0.9585, 0.958, 0.6076], ["Nb", 0.1106, 0.6189, 0.795], ["O", 0.003, 0.1383, 0.8525], ["O", 0.352, 0.6423, 0.9647], ["O", 0.6719, 0.34, 0.9629], ["O", 0.9801, 0.9303, 0.8948], ["O", 0.8087, 0.9295, 0.659], ["O", 0.0133, 0.7262, 0.7766], ["Nb", 0.9012, 0.6939, 0.7477], ["O", 0.5176, 0.3237, 0.6534], ["O", 0.5452, 0.509, 0.9657], ["Nb", 0.9909, 0.1988, 0.9407], ["Nb", 0.4891, 0.147, 0.6318], ["Nb", 0.6524, 0.4738, 0.6357], ["O", 0.6406, 0.3325, 0.6082], ["O", 0.9939, 0.3242, 0.6579], ["O", 0.7585, 0.3026, 0.7137], ["O", 0.0944, 0.2041, 0.907], ["O", 0.6574, 0.409, 0.9167], ["O", 0.731, 0.7384, 0.9179], ["Nb", 0.8914, 0.8209, 0.9334], ["Nb", 0.8321, 0.8289, 0.6317], ["Nb", 0.276, 0.3416, 0.8954], ["O", 0.9627, 0.7867, 0.6513], ["O", 0.4841, 0.7069, 0.7498], ["O", 0.8224, 0.0386, 0.9162], ["Nb", 0.3587, 0.6356, 0.9282], ["O", 0.3136, 0.4553, 0.7623], ["Nb", 0.5043, 0.3691, 0.9406], ["O", 0.9818, 0.4851, 0.6065], ["O", 0.2346, 0.9579, 0.8423], ["O", 0.2399, 0.2852, 0.808], ["O", 0.9307, 0.4556, 0.7769], ["O", 0.8203, 0.4959, 0.6505], ["O", 0.5316, 0.8052, 0.6575], ["O", 0.1785, 0.8104, 0.9648], ["O", 0.9742, 0.5343, 0.9616], ["O", 0.5028, 0.5049, 0.6103], ["O", 0.6519, 0.6393, 0.6497], ["O", 0.0154, 0.432, 0.7016], ["O", 0.2068, 0.6247, 0.7573], ["Nb", 0.6658, 0.9112, 0.6848], ["O", 0.5308, 0.9576, 0.702], ["O", 0.6721, 0.1983, 0.6566], ["O", 0.8033, 0.1018, 0.693], ["O", 0.382, 0.2674, 0.9076], ["O", 0.5205, 0.0039, 0.963], ["O", 0.9837, 0.018, 0.9577], ["O", 0.5206, 0.0333, 0.6085], ["Nb", 0.6456, 0.9602, 0.8429], ["O", 0.1569, 0.3418, 0.6069], ["O", 0.9967, 0.7278, 0.9247], ["Nb", 0.4707, 0.6415, 0.634], ["O", 0.0558, 0.656, 0.8273], ["O", 0.2807, 0.0034, 0.7173], ["O", 0.7111, 0.664, 0.7519], ["O", 0.1722, 0.6938, 0.8741], ["Nb", 0.8388, 0.0819, 0.7757], ["O", 0.9912, 0.2099, 0.7996], ["O", 0.4523, 0.8745, 0.8486], ["O", 0.1356, 0.3145, 0.9632], ["O", 0.1781, 0.641, 0.9263], ["O", 0.2361, 0.5003, 0.8992], ["Nb", 0.1753, 0.2735, 0.7726], ["O", 0.8498, 0.1765, 0.6067], ["O", 0.8449, 0.728, 0.9666], ["O", 0.1106, 0.6128, 0.6536], ["O", 0.4948, 0.8183, 0.9185], ["O", 0.6744, 0.8763, 0.9631], ["O", 0.1218, 0.7783, 0.607], ["O", 0.6661, 0.7993, 0.6095], ["O", 0.7818, 0.1911, 0.7584], ["Nb", 0.7827, 0.3508, 0.93], ["O", 0.8256, 0.1631, 0.9627], ["O", 0.908, 0.5548, 0.73], ["O", 0.2661, 0.1931, 0.7538], ["O", 0.2724, 0.3553, 0.8582], ["O", 0.0088, 0.0784, 0.7588], ["Nb", 0.2509, 0.8127, 0.8412], ["O", 0.2437, 0.739, 0.6941], ["Si", 0.3206, 0.5873, 0.7468], ["Nb", 0.8157, 0.2692, 0.6816], ["Nb", 0.1863, 0.5459, 0.6841], ["O", 0.3708, 0.6686, 0.6074], ["O", 0.3816, 0.218, 0.9624], ["Nb", 0.6355, 0.9819, 0.9394], ["O", 0.1469, 0.4745, 0.8108], ["O", 0.7362, 0.9129, 0.7557], ["O", 0.8898, 0.4795, 0.8987], ["O", 0.8221, 0.648, 0.6087], ["O", 0.2944, 0.5502, 0.7136], ["O", 0.6621, 0.784, 0.7094], ["O", 0.3547, 0.151, 0.6097], ["Nb", 0.8959, 0.0176, 0.8811], ["Nb", 0.3549, 0.931, 0.6939], ["O", 0.9882, 0.8527, 0.7261], ["Nb", 0.9204, 0.3808, 0.7436], ["Nb", 0.9992, 0.6587, 0.6334], ["O", 0.045, 0.3982, 0.8604], ["O", 0.3164, 0.5327, 0.6574]]}, "definitions": "The barrier for holes is the channel's valence edge less the insulator's, and that for electrons is the insulator's conduction edge less the channel's. By our own rule, the glass's valence edge passes over one filled level for every 20 anions, which in oxides usually puts it 0.2 to 0.7 eV under the highest, and with nitrogen can put it further. Its conduction edge passes over up to as many empty levels that are spread over fewer than ten atoms.", "run_times": ["r²SCAN and HSE06 on the channel's crystal (4 atoms): 11 s on 16 vCPUs (Intel Xeon).", "melt, quench and vibrations of the glass with PET-MAD, 6 runs (100 atoms): 766 to 1,734 s each on 4 vCPUs (AMD EPYC, Intel Xeon).", "r²SCAN relaxation of the glass in the DFT code, 6 runs (100 atoms): 225 to 1,044 s each on 16 vCPUs (AMD EPYC, Intel Xeon).", "levels of the glass in the DFT code, once with HSE06 and twice with dielectric-dependent PBE0, 6 runs (100 atoms): 267 to 774 s each on 16 vCPUs (AMD EPYC, Intel Xeon).", "melt and quench of the insulator on the channel with PET-MAD, 10 runs (284 atoms): 726 to 4,429 s each on 16 vCPUs (AMD EPYC, Intel Xeon).", "r²SCAN relaxation of the stack in the DFT code, 10 runs (374 atoms): 495 to 721 s each on 16 vCPUs (AMD EPYC)."]}